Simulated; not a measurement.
{"formula": "WNi3", "space_group": "Pmmn", "property": "electric field gradients and quadrupole couplings", "method": {"name": "r²SCAN", "program": "our DFT code", "known_error": "In our tests on 74 crystals, 83 quadrupole couplings of various elements lay typically 10% from the measured ones, and within 25% four times in five, though small ones can be far off."}, "notes": ["The gradients are for atoms at rest. Vzz is the tensor's principal value of largest size. A coupling is the size of eQVzz/h, for the isotope's tabulated quadrupole moment Q (Stone, IAEA, INDC(NDS)-0833, 2021). A site's number counts its element's sites in the structure's order.", "Spin–orbit coupling is left out, which can move the gradients at and beside W. In our tests it moved some heavy elements' by next to nothing, and Bi's in Bi₂Se₃ by over half.", "We haven't compared a gradient at W with measurement, so the known error doesn't cover it."], "caution": "Some of these results are doubtful; see the notes after them.", "values": {"sites": {"W": {"Vzz_1e21_V_per_m2": 5.87, "asymmetry": 0.84}, "Ni1": {"Vzz_1e21_V_per_m2": 2.93, "asymmetry": 0.42, "Vzz_axis": "along b (towards a neighbouring W)", "isotope": "61Ni", "quadrupole_coupling_size_MHz": 11.5, "highest_NQR_line_MHz": 5.91}, "Ni2": {"Vzz_1e21_V_per_m2": 1.77, "asymmetry": 0.48, "Vzz_axis": "at 25° to its shortest bond (to Ni)", "isotope": "61Ni", "quadrupole_coupling_size_MHz": 6.91, "highest_NQR_line_MHz": 3.59}}}, "structure": {"origin_choice": 2, "cell": {"a": 4.205, "b": 4.987, "c": 4.414}, "sites": [["W", "2a", 0.25, 0.25, 0.1542], ["Ni", "2b", 0.25, 0.75, 0.1644], ["Ni", "4e", 0.25, 0.5021, 0.6591]], "relaxed_in": "r²SCAN", "starting_structure": "a calculated one from the Alexandria database"}, "ground_state": {"method": "r²SCAN", "program": "our DFT code", "energy_above_hull_meV_per_atom": 0, "magnetic_order": "none"}, "notes_on_the_results": {"notes": ["By Löwdin's projections, Ni1's d orbitals hold 8.80 electrons, and dxy + dx²−y² − (dxz + dyz)/2 − dz² is +0.07, with z along the axis of Vzz; Ni2's d orbitals hold 8.79 electrons, and dxy + dx²−y² − (dxz + dyz)/2 − dz² is +0.05, with z along the axis of Vzz. These counts move charge from anions to cations, so they compare only between sites with like neighbours, and to about 0.03 electron. A positive imbalance makes Vzz more positive, but uneven p orbitals, which aren't counted, often outweigh it.", "The gradient at Ni1 and Ni2 is less sure than the known error says. In our repeats of gradients over 0.3 × 10²¹ V/m² that passed our other checks, our DFT code's and VASP's sizes differed by over a quarter at 17 of 48 sites of Ni and 12 of 44 of Ir, against 4% of all others.", "At W, a coarser mesh of k-points may change the gradient by up to a quarter, or by 0.04 × 10²¹ V/m² where it is small.", "Where the asymmetry is near 1, Vzz's sign and axis say little.", "The remaining notes are on the crystal's structure and ground state.", "Learned potentials relaxed some other structures of this formula and put them higher, and DFT didn't calculate them, so one may still be lower."]}, "run_times": {"this_property": ["Our DFT code, r²SCAN single point with electric field gradients, 2 runs (8 atoms): 14 s (1,980 k-points) and 23 s (4,312 k-points) on 16 vCPUs (AMD EPYC).", "Our DFT code, r²SCAN single point (8 atoms, 896 k-points): 36 s on 4 vCPUs (AMD EPYC).", "Together these used 12 vCPU-minutes."]}}